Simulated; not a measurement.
{"formula": "Ba2Ce3O8", "space_group": "C2/m", "property": "Bader charges", "method": {"name": "r²SCAN, with Bader's analysis of the density", "program": "our DFT code", "known_error": "In our tests on over 100 crystals, our DFT code's and VASP's mean charges of an element differed by 0.01 e in the median, and by about 0.3 e at most, in perchlorates, where our DFT code's match a calculation with all the electrons."}, "notes": ["A Bader charge is not an oxidation state: in a salt it's usually smaller, and in an alloy it also counts how the atoms share the space.", "Our own script averages the atoms' charges, and gives any maximum of the density on a bond between two like atoms of a non-metal or metalloid to those atoms.", "The remaining notes are on the crystal's structure and ground state.", "The gap in r²SCAN is typically 20 to 30% too narrow, by our tests."], "structure": {"cell": {"a": 12.433, "b": 7.191, "c": 6.015, "beta": 111.95}, "sites": [["Ba", "4i", 0.288, 0, 0.8487], ["Ce", "2a", 0, 0, 0], ["Ce", "4h", 0, 0.2588, 0.5], ["O", "4i", 0.093, 0, 0.4097], ["O", "4i", 0.4014, 0, 0.5495], ["O", "8j", 0.1041, 0.211, 0.8895]], "relaxed_in": "r²SCAN", "starting_structure": "a calculated one from the Alexandria database"}, "values": {"mean_charges_e": {"Ba": 1.61, "Ce": 2.31, "O": -1.27}, "mean_basin_volumes_Å3": {"Ba": 27.7, "Ce": 16.6, "O": 18.0}}, "ground_state": {"method": "r²SCAN", "program": "our DFT code", "energy_above_hull_meV_per_atom": 89, "magnetic_order": "none"}, "run_times": {"this_property": ["Our DFT code, r²SCAN single point with Bader charges (13 atoms, 162 k-points): 72 s on 4 vCPUs (Intel Xeon)."]}}